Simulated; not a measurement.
{"formula": "Pd2AuF6", "space_group": "C2/m", "property": "relaxed structure and formation energy", "method": {"name": "r²SCAN+rVV10", "program": "dft", "known_error": "On layered crystals in our tests, it missed measured formation enthalpies by 0.08 eV per atom and volumes by 1.9% on average; but in 131 F-rich crystals, r²SCAN+rVV10, mostly without a U, made every volume smaller than the measured one, by 6% on average. Its competing phases and elements may have used any of our builds. Put on one zero, their energies agreed within 0.13 meV per atom in nine of ten, but about one magnetic run in fifty ended in another state."}, "notes": ["The values with spin–orbit coupling rest on a further run, with no atom moved and the spins started along c. All the others leave it out.", "The hull is built from a list of measured and predicted phases of these elements, in the same method. Most of those were relaxed by a learned potential and then loosely by DFT, which in a few left the potential's cell as it was.", "In our tests the cohesive energies of 22 transition metals missed by 0.4 eV per atom on average, and a compound carries its elements' errors in proportion.", "A label such as F1 counts that element's sites, in the structure's order.", "The formation energy is relative to fcc Pd (ferromagnetic in r²SCAN+rVV10, unlike the real metal; the moments lower that metal by about 10 meV per Pd atom), fcc Au and F₂ molecules.", "Our list of phases has no other structure of this formula, so none was compared.", "Its gap is called direct or indirect in the zone of the magnetic cell, which is twice as large as the crystal's primitive cell and folds its bands.", "Without a U, the gap in r²SCAN+rVV10 of a compound with moments on an open d shell can be several times too narrow.", "r²SCAN+rVV10 can choose the wrong magnetic order, or give one to a crystal that really has none."], "structure": {"cell": {"a": 12.371, "b": 6.84, "c": 3.285, "beta": 97.75}, "sites": [["Pd", "4e", 0.25, 0.25, 0], ["Au", "2c", 0, 0, 0.5], ["F", "4i", 0.2397, 0, 0.3027], ["F", "8j", 0.0939, 0.2313, 0.7862]], "relaxed_in": "r²SCAN+rVV10", "before_relaxation": {"source": "a calculated one from the Alexandria database", "space_group": "C2/m", "cell": {"a": 13.168, "b": 6.827, "c": 3.606, "beta": 103.99}, "sites": [["Pd", "4e", 0.25, 0.25, 0], ["Au", "2c", 0, 0, 0.5], ["F", "4i", 0.2572, 0, 0.3063], ["F", "8j", 0.0942, 0.2225, 0.8347]]}}, "values": {"formation_energy_eV_per_atom": -1.186, "energy_above_hull_meV_per_atom": 150, "cohesive_energy_eV_per_atom": 3.19, "band_gap_eV": 0.53, "gap_is_direct": false, "least_direct_gap_eV": 0.71, "density_g_per_cm3": 6.32, "volume_Å3_per_atom": 15.3, "magnetic_order": "antiferromagnetic", "kind_of_order_is_decided_in_this_method": true, "net_moment_μB_per_formula_unit": 0.0, "formation_energy_with_spin_orbit_eV_per_atom": -1.188, "band_gap_with_spin_orbit_eV": 0.52, "dimensions_of_bonding": 2, "is_polar": false, "nearest_neighbours_Å": {"Pd–F": 1.97, "Au–F": 2.11}, "neighbours": {"Pd": "6 F (2 at 1.97, 2 at 1.99 and 2 at 2.85 Å) [PdF₄ square]", "Au": "4 F at 2.11 Å [AuF₄ square, angles 83 to 97°]", "F1": "4 Pd (2 at 1.99 and 2 at 2.85 Å, the nearest two 118° apart)", "F2": "1 Pd at 1.97 Å and 1 Au at 2.11 Å (Pd–F–Au 132°)"}, "shortest_distances_of_other_pairs_Å": {"Pd–Pd": 3.29, "Au–Au": 3.29, "Pd–Au": 3.72}, "lowest_mixture_of_other_formulas": [{"formula": "PdF3", "space_group": "R-3", "share_of_atoms": 0.889, "formation_energy_eV_per_atom": -1.502, "structure_is_from": "our own calculations"}, {"formula": "Au", "share_of_atoms": 0.111}], "energy_above_that_mixture_meV_per_atom": 150}, "notes_on_the_results": {"notes": ["DFT reaches this structure both by itself and after a learned potential has taken the relaxation's first steps. No distortion of lower symmetry was looked for, except any that an order of spins or orbitals brings, so the crystal may be unstable against one.", "Through its 6 F, Pd shares edges with 4 Pd, and corners with 4 Pd (Pd–F–Pd 157°) and 2 Au. Through its 4 F, Au shares corners with 4 Pd.", "The strongest bonds, judged by their lengths, form layers, and the shortest contact between those is Pd–F at 2.85 Å."]}, "run_times": {"relaxation_and_ground_state": ["The learned potential PET-MAD, first guess at the structure, which DFT may not use (9 atoms): 18 s on 4 vCPUs (AMD EPYC).", "r²SCAN+rVV10 single point, 5 runs (9 atoms): from 8 s (144 k-points, light settings) to 17 s (60 k-points, spin-polarised) on 4 vCPUs (AMD EPYC), summing to 68 s.", "r²SCAN+rVV10 single point, 20 runs (spin-polarised): from 6 s (9 atoms, 192 k-points, light settings) to 33 s (36 atoms, 48 k-points, light settings) on 16 vCPUs (AMD EPYC), summing to 3.9 min.", "r²SCAN+rVV10 relaxation, 7 runs (spin-polarised): from 8 s (9 atoms, 144 k-points, 2 steps) to 24 s (18 atoms, 162 k-points, 5 steps) on 16 vCPUs (AMD EPYC), summing to 97 s.", "r²SCAN+rVV10 single point with band energies, 3 runs (18 atoms, spin-polarised): from 11 s (48 k-points, bands at 10 k-points) to 42 s (162 k-points, bands at 150 k-points) on 16 vCPUs (AMD EPYC), summing to 70 s.", "r²SCAN+rVV10+SOC single point with band energies (18 atoms, 48 k-points, bands at 10 k-points): 28 s on 16 vCPUs (AMD EPYC).", "Together these used 2.0 vCPU-hours."]}}